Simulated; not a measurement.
{"formula": "SrZnO2", "space_group": "R-3m", "property": "orbital make-up of the electronic states", "method": {"name": "r²SCAN, with Löwdin's projections of the states", "program": "our DFT code", "known_error": "In our tests on 61 crystals, our DFT code and VASP agreed within 0.05 eV on a centre and 1 point on a share nine times in ten, but another choice of orbitals often changes a share by 10 to 60% of itself, and typically moves a centre by 0.1 eV, or by 0.3 for an early metal's d and 0.7 for a metal's p."}, "notes": ["Our DFT code projects the states on free atoms' orbitals, made orthogonal by Löwdin's method, and our own script averages over energy, so counts and shares are approximate.", "A shell's centre is the mean energy of the middle 80% of its filled states, over all its element's atoms, and its marks are the means around their 10% and 90% points. Its count includes its share of the bonds, so a formally empty shell has one too.", "What a shell has below the lowest energy that is counted, as in the 2s bands of N, O and F, is left out, so its count can be short.", "In our tests against measurement (in arXiv:1505.05245 and arXiv:2007.11150), r²SCAN put the d states of Zn and Cd 1.6 to 3.2 eV too high.", "Energies are from the valence-band top, and states are counted down to −12 eV, or −17 for Zn 3d. A shell may have gaps between its marks, so its centre is a mean and needn't be a level. Weight in a distant band can pull a mark far out, and the centre too.", "The shares of the highest filled and the lowest empty state are means over any states that are degenerate with them. Those within 0.3 eV can differ, since a flatter band nearby can outweigh that state.", "The empty d shell of Sr is projected on for the shares, and not for the counts.", "The d shell of Sr is wide enough to take in part of the neighbours' states, so its weight in the filled states can be too high.", "The remaining notes are on the crystal's structure and ground state.", "The gap in r²SCAN is typically 20 to 30% too narrow, by our tests."], "caution": "Some of these results are doubtful; see the notes after them.", "values": {"filled_shells": {"Zn 3d": {"electrons_per_atom": 9.8, "centre_eV": -5.65, "lower_mark_eV": -5.9, "upper_mark_eV": -4.6}, "O 2p": {"electrons_per_atom": 5.3, "centre_eV": -1.36, "lower_mark_eV": -3.5, "upper_mark_eV": -0.4}}, "shares_within_0.3_eV_of_the_valence_band_top_percent": {"O 2p": 89, "Zn 3d": 6, "Sr 4d": 2, "the rest": 3}, "shares_within_0.3_eV_of_the_conduction_band_bottom_percent": {"O 2p": 22, "Zn 3d": 8, "Sr 4d": 1, "the rest": 69}, "shares_of_the_highest_filled_state_percent": {"O 2p": 92, "Zn 3d": 6, "the rest": 2}, "shares_of_the_lowest_empty_state_percent": {"O 2p": 19, "Zn 3d": 9, "the rest": 72}}, "structure": {"cell": {"a": 3.812, "c": 17.878}, "sites": [["Sr", "3a", 0, 0, 0], ["Zn", "3b", 0, 0, 0.5], ["O", "6c", 0, 0, 0.4026]], "relaxed_in": "r²SCAN", "starting_structure": "a calculated one from the Open Quantum Materials Database"}, "ground_state": {"method": "r²SCAN", "program": "our DFT code", "energy_above_hull_meV_per_atom": 138, "magnetic_order": "none"}, "notes_on_the_results": {"notes": ["The rest of the states lies in shells that aren't named, such as most elements' outer s, or in no orbital, as between the atoms. At the conduction-band bottom it is so large that the named shells are a poor description. Most metals' empty p shells aren't projected on, so their neighbours' counts and shares take in part of that weight.", "The remaining notes are on the crystal's structure and ground state.", "The crystal lies 138 meV per atom above another structure of this formula, a measured one (COD 1540012) in space group Pnma."]}, "run_times": {"this_property": ["Our DFT code, r²SCAN single point with density of states, 2 runs (4 atoms, 8×8×8 k-mesh, 17×17×17 k-mesh for the density of states): 20 s each on 4 vCPUs (AMD EPYC).", "Of these, the runs added for the analysis of the shells (methods run: r²SCAN) used 80 vCPU-seconds.", "Of these, the runs added for the analysis of the band edges (methods run: r²SCAN) used 80 vCPU-seconds.", "A calculation may also rest on runs that weren't added for it."]}}